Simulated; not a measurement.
{"formula": "MgNiP2O7", "space_group": "P2_1/c", "property": "refractive index and optical absorption", "method": {"name": "r²SCAN+U by independent particles, moved to HSE06's gap, without excitons, local fields, phonons or spin–orbit coupling", "program": "dft", "known_error": "We have no test on magnets, and in our tests on 54 other crystals with direct gaps over 1.2 eV, it missed the refractive index measured below the gap by 3% on average."}, "notes": ["In a magnet one shift for all transitions is crude, and those within an ion's own shell, which colour many such crystals, are missing.", "The onsets share the error of HSE06's gap. In our tests on 44 magnetic insulators of 3d metals, HSE06 missed the measured gap, mostly an edge of absorption, by 0.7 eV on average, and was usually too wide.", "The remaining notes are on the crystal's structure and ground state.", "In our tests on oxides of divalent Mn or Ni, the gap in r²SCAN with a U was mostly too narrow, by up to 1.8 eV.", "r²SCAN+U can choose the wrong magnetic order, or give one to a crystal that really has none."], "values": {"refractive_index_at_long_wavelengths": 1.66, "electronic_permittivity": 2.74, "refractive_index_at_589_nm": 1.67, "refractive_index_at_589_nm_by_polarisation": {"perpendicular to the ab plane": 1.66, "along a": 1.67, "along b": 1.68}, "birefringence_at_long_wavelengths": 0.016, "birefringence_at_589_nm": 0.016, "abbe_number": 72, "onset_of_direct_absorption_at_1_per_μm_eV": 5.83, "onset_above_band_gap_eV": 0.07, "onset_of_direct_absorption_at_10_per_μm_eV": 6.56, "direct_absorption_at_589_nm_per_μm": 0, "efficiency_of_an_ideal_solar_cell_0.5_μm_thick_by_direct_absorption_percent": 0.0}, "structure": {"cell": {"a": 6.95, "b": 8.294, "c": 9.034, "beta": 113.96}, "sites": [["Mg", "4e", 0.1951, 0.0568, 0.3214], ["Ni", "4e", 0.2706, 0.0759, 0.8909], ["P", "4e", 0.0274, 0.7259, 0.9658], ["P", "4e", 0.4398, 0.7291, 0.2575], ["O", "4e", 0.0229, 0.0904, 0.6584], ["O", "4e", 0.0504, 0.6108, 0.3976], ["O", "4e", 0.1264, 0.2328, 0.4524], ["O", "4e", 0.2475, 0.6675, 0.0976], ["O", "4e", 0.3801, 0.2369, 0.2981], ["O", "4e", 0.3841, 0.614, 0.8116], ["O", "4e", 0.4771, 0.5925, 0.3798]], "relaxed_in": "r²SCAN+U (U = 2.4 eV on Ni)", "starting_structure": "a calculated one from the Materials Project"}, "ground_state": {"method": "r²SCAN+U", "program": "dft", "energy_above_hull_meV_per_atom": 1, "magnetic_order": "antiferromagnetic"}, "notes_on_the_results": {"notes": ["Every transition is moved up by 1.33 eV, which makes the least direct gap 5.76 eV, as in HSE06. That is also its band gap.", "The transition across r²SCAN+U's least direct gap is forbidden or nearly so: its Kane energy 2|p|²/m is under 0.01 eV. The first transition at that point whose mean Kane energy is 1 eV or more lies 2.87 eV higher.", "Some polarisation reaches 1 per μm at 5.79 eV, and at 5.93 eV all of them do, a spread of 0.14 eV. The first polarisation lies at 14° from c and the last at 56° from a, 72° apart. In between, the strongest absorption falls back to 1.5 per μm, at 5.91 eV."]}, "run_times": {"this_property": ["HSE06 single point with band energies (88 atoms, 6 k-points, bands at 2 k-points, spin-polarised): 87 s on 32 vCPUs (Intel Xeon).", "r²SCAN+U single point with independent-particle optics (88 atoms, 48 k-points, 582 bands, k·p interpolation between the k-points, spin-polarised): 5.3 min on 16 vCPUs (Intel Xeon).", "r²SCAN+U single point with independent-particle optics (88 atoms, 48 k-points, 1 k-point for the optics, 176 empty bands, spin-polarised): 4.9 min on 16 vCPUs (AMD EPYC).", "Together these used 3.5 vCPU-hours."]}}